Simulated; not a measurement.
{"defect": "interstitial O", "place": "1.5 Å from the electrode's outer plane at interface 1", "stack": "monoclinic HfO₂(010) between Mo(110) electrodes", "series": ["Interstitial O, in a stack of monoclinic HfO₂(010) between Mo(110) electrodes, by its depth", "Interstitial O at the interface, for monoclinic HfO₂ between electrodes, by the electrode", "Interstitials at interface 1, in a stack of monoclinic HfO₂(010) between Mo(110) electrodes, by the element"], "model": "The clean cell has 243 atoms and an area of 107 Å², with sides of 10.6 and 10.2 Å. It repeats the electrode and the oxide with no vacuum, so it's a shorted capacitor with two interfaces, whose outer planes of metal are 21.0 Å apart. The electrode is 5 atomic planes of bcc Mo(110). It's strained by +2.5% and −1.0% in the plane, to fit the oxide, which has r²SCAN's lattice. The oxide has its exact formula, with no further oxygen for the electrode. From interface 1 to 2, its planes of 8 cations have 8, 16, 16, 16, 16, 16, 16 and 8 O atoms before, between and after them. The learned potential PET-MAD annealed its faces from 2200 K, with springs that kept the electrode whole and the layers from mixing. r²SCAN took the lowest of 3 such stacks, tried 14 local disturbances on it (none of the last round lowered it by over 0.06 eV), and relaxed its atoms and period. It is one model, and a real interface has many structures.", "method": "Plane-wave PAW DFT in our DFT code, with waves that fade out about a cutoff of 510 eV and end at 561, a shifted 2×2×1 k-mesh and 0.2 eV of Gaussian smearing, extrapolated to none. The meta-GGA r²SCAN relaxed all the atoms. The screened hybrid HSE06, the meta-GGA LAK and the GGA PBEsol are single points on its structures. Each functional's last run had a search for lower electronic states, and a free spin unless a note says otherwise. A hybrid gives the oxide the widest gap of these, and is the least suited to the metal. The learned potential PET-MAD tried it in 14 voids of this region, and relaxed 26 more starts around the best. r²SCAN relaxed 5 of the resulting forms. Before r²SCAN's lowest form was chosen, another learned potential relaxed 64 distortions of the best so far, and r²SCAN relaxed 2 of the new forms that it gave. The lattice is the clean stack's. Every formation energy includes r²SCAN's step to a 4×4×1 mesh, which is −0.05 eV. The oxide's band edges are its bulk's in the same functional, lined up by the potential at its inner atoms. The cell is neutral, so any charge on the defect comes from the electrodes, whose Fermi level sets it. Every value is for this cell's 9.4 × 10¹³ defects per cm², with no correction to a lone defect. Inside the oxide that density favours smaller charges, lowers a positive defect's levels and raises a negative one's. No value has vibrations or temperature.", "known_errors": "Against 10 measured barriers for electrons, in stacks with stoichiometric interfaces, HSE06 was 1.34 eV off on average (42% of their size), mostly too low. That failed our check, as it did no better between like cases than predicting no change. Against 8 measured barriers for electrons, in stacks with oxidised interfaces, HSE06 was 0.80 eV off on average (25% of their size), mostly too low. That failed our check, as it did no better between like cases than predicting no change. A defect's shift of the barrier had the measured sign in 9 of 9 cases in HSE06, as a median over sites, though 7 of those medians were under 0.1 eV. No formation energy or size of a shift was checked. Where this model's barriers differ from a real gate's, a defect inside the oxide can take another charge there, and its energy differs by about its charge times that. In r²SCAN, doubling the cell's area (at one k-point) lowered the formation energies of charged defects inside the oxide by 0.07 to 0.21 eV in HfO₂ (four cases, averaging 3.5% of their mean size) and by 0.4 to 0.5 eV in SiO₂ (three, 23%). It moved two in amorphous Al₂O₃ by −0.1 and +0.7 eV, the second of which had rebuilt the small cell's glass, and two at an interface by up to 0.06 eV. A harder search, from other random starts, agreed within 0.02 eV in 22 of 23 sampled cases, and lowered one O vacancy in a glass by 1.4 eV (23%). Both used only PET-MAD. Further starts from another learned potential lowered 5 of 50 cases by over 0.1 eV, by a median of 0.4 eV (19%) and up to 4.8, and the method says whether this case had those. No search annealed, so a lower form can still be missed, above all in a glass.", "conventions": "A formation energy exchanges atoms with O₂ molecules. Edges and peaks count from the Fermi level, and the near atoms' places from the defect, with z rising through the oxide from interface 1 to 2. The barrier runs from the Fermi level to the oxide's conduction edge. The bands' shift fades towards a far electrode because the two are shorted. The barrier's shift follows that of the bands back to the nearer interface, and a positive one raises the electrode's effective work function. A peak is one in the density of Kohn–Sham states on the oxide's atoms near the defect, between −5 and +2.8 eV, and isn't a charge transition level. An orbital of both spins that lay wholly on those atoms would count as two states.", "formation_energy_eV": {"HSE06": -4.41, "LAK": -4.64, "r²SCAN": -4.68, "PBEsol": -4.49}, "electron_barrier_of_the_clean_interface_eV": {"HSE06": 1.49, "LAK": 1.26, "r²SCAN": 1.12, "PBEsol": 0.87}, "shift_of_that_barrier_eV": {"HSE06": 0.06, "LAK": 0.05, "r²SCAN": 0.05, "PBEsol": 0.04}, "agreement_of_the_functionals": {"formation_energy": "the same sign in all, with a spread of 0.27 eV, or 6% of its mean size", "shift_of_the_barrier": "the same sign in all, with a spread of 0.02 eV"}, "relaxed_structure": {"r²SCAN": {"bonds_angstrom": {"O244": {"Hf89": 2.1, "Mo72": 2.18, "Mo63": 2.25, "Mo67": 2.26, "Hf86": 2.29}}, "largest_move_of_a_host_atom_angstrom": {"within 5 Å": 0.16, "beyond": 0.06}, "near_atoms_angstrom": {"O244": [0.0, 0.0, 0.0], "Hf89": [1.2, 0.76, 1.55], "Mo72": [1.02, 1.2, -1.52], "Mo63": [0.87, -1.56, -1.37], "Mo67": [-1.66, 0.52, -1.45], "Hf86": [-1.14, -1.72, 1.0], "O99": [-0.2, -0.65, 2.52], "O81": [1.12, 2.44, 0.3], "O77": [-2.73, -0.65, 0.01], "O83": [0.55, -2.85, 0.42], "Mo66": [-2.17, -2.18, -1.6], "O105": [0.26, 1.78, 3.01], "O92": [-2.32, 1.68, 2.02], "O103": [2.44, -0.67, 2.53], "Mo51": [-0.48, -0.51, -3.61], "Mo61": [-1.52, 3.17, -1.57], "Mo75": [3.47, -0.86, -1.47]}}}, "other_minima_without_the_electronic_search": {"r²SCAN": [{"eV_higher": 0.32, "bonded_to": "three Mo and two Hf"}, {"eV_higher": 0.49, "bonded_to": "three Mo and one Hf"}]}, "electrons": {"HSE06": {"oxide_edges_nearest_the_defect_in_the_clean_stack_eV": {"valence": -4.2, "conduction": 1.49}, "those_edges_as_the_layer_of_defects_shifts_them_eV": {"valence": -4.16, "conduction": 1.52}, "peaks_that_it_adds_in_that_gap": "none found", "bader_electrons_gained_by_the_electrode": -0.98, "bader_charges": {"O244": -1.37, "Hf89": 2.66, "Mo72": 0.35, "Mo63": 0.39, "Mo67": 0.4, "Hf86": 2.53}, "their_changes_from_the_clean_stack": {"Hf89": 0.21, "Mo72": 0.36, "Mo63": 0.31, "Mo67": 0.21, "Hf86": 0.12}, "spin_on_the_near_atoms_muB": 0.0, "shift_of_the_oxide's_bands_eV_by_distance_from_that_interface": {"4 Å": 0.04, "8 Å": 0.04, "11 Å": 0.04, "14 Å": 0.02, "17 Å": 0.01}}, "LAK": {"oxide_edges_nearest_the_defect_in_the_clean_stack_eV": {"valence": -3.54, "conduction": 1.26}, "those_edges_as_the_layer_of_defects_shifts_them_eV": {"valence": -3.52, "conduction": 1.29}, "peaks_that_it_adds_in_that_gap": "none found", "bader_electrons_gained_by_the_electrode": -0.99, "bader_charges": {"O244": -1.38, "Hf89": 2.66, "Mo72": 0.34, "Mo63": 0.39, "Mo67": 0.39, "Hf86": 2.54}, "their_changes_from_the_clean_stack": {"Hf89": 0.22, "Mo72": 0.37, "Mo63": 0.31, "Mo67": 0.19, "Hf86": 0.12}, "spin_on_the_near_atoms_muB": 0.0, "shift_of_the_oxide's_bands_eV_by_distance_from_that_interface": {"4 Å": 0.03, "8 Å": 0.04, "11 Å": 0.03, "14 Å": 0.02, "17 Å": 0.01}}, "r²SCAN": {"oxide_edges_nearest_the_defect_in_the_clean_stack_eV": {"valence": -3.47, "conduction": 1.12}, "those_edges_as_the_layer_of_defects_shifts_them_eV": {"valence": -3.45, "conduction": 1.14}, "peaks_that_it_adds_in_that_gap": "none found", "bader_electrons_gained_by_the_electrode": -0.95, "bader_charges": {"O244": -1.35, "Hf89": 2.61, "Mo72": 0.35, "Mo63": 0.39, "Mo67": 0.41, "Hf86": 2.48}, "their_changes_from_the_clean_stack": {"Hf89": 0.22, "Mo72": 0.35, "Mo63": 0.31, "Mo67": 0.21, "Hf86": 0.13}, "spin_on_the_near_atoms_muB": 0.0, "shift_of_the_oxide's_bands_eV_by_distance_from_that_interface": {"4 Å": 0.03, "8 Å": 0.04, "11 Å": 0.03, "14 Å": 0.02, "17 Å": 0.01}}, "PBEsol": {"oxide_edges_nearest_the_defect_in_the_clean_stack_eV": {"valence": -3.1, "conduction": 0.87}, "those_edges_as_the_layer_of_defects_shifts_them_eV": {"valence": -3.08, "conduction": 0.89}, "peaks_that_it_adds_in_that_gap": "none found", "bader_electrons_gained_by_the_electrode": -0.89, "bader_charges": {"O244": -1.29, "Hf89": 2.49, "Mo72": 0.35, "Mo63": 0.38, "Mo67": 0.4, "Hf86": 2.36}, "their_changes_from_the_clean_stack": {"Hf89": 0.21, "Mo72": 0.32, "Mo63": 0.3, "Mo67": 0.21, "Hf86": 0.13}, "spin_on_the_near_atoms_muB": 0.0, "shift_of_the_oxide's_bands_eV_by_distance_from_that_interface": {"4 Å": 0.02, "8 Å": 0.03, "11 Å": 0.03, "14 Å": 0.02, "17 Å": 0.01}}}, "in_a_second_code": {"about": "r²SCAN single points in VASP at 600 eV, on the same structures and 2×2×1 mesh, with and without spin, and with its own molecules' energies and our DFT code's step to the denser mesh.", "formation_energy_eV": -4.73, "shift_of_the_barrier_eV": 0.05}, "run_times": ["survey of an interstitial's places with the learned potential PET-MAD (244 atoms): 166 s on 16 vCPUs (AMD EPYC).", "search of the defect's forms with the learned potential PET-MAD (244 atoms): 346 s on 16 vCPUs (AMD EPYC).", "relaxation with r²SCAN in our DFT code, 8 runs (243 to 244 atoms): 127 to 1,150 s each on 16 vCPUs (AMD EPYC).", "single point with r²SCAN in our DFT code, 4 runs (243 to 244 atoms): 264 to 1,112 s each on 32 vCPUs (AMD EPYC).", "relaxations with a learned potential, and not DFT (244 atoms): 18 s on one shared H100.", "single point with HSE06 in our DFT code (243 atoms): 222 s on one H200.", "single point with HSE06 in our DFT code (244 atoms): 267 s on one H100.", "single point with LAK in our DFT code, 2 runs (243 to 244 atoms): 887 to 1,802 s each on 32 vCPUs (AMD EPYC).", "single point with PBEsol in our DFT code, 2 runs (243 to 244 atoms): 430 to 712 s each on 32 vCPUs (AMD EPYC)."]}